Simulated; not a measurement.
{"formula": "Zr2Cu3Al", "space_group": "P6_3/mmc", "property": "plasma frequency and Fermi velocity", "method": {"name": "r²SCAN", "program": "The DFT code and BoltzTraP2 26.3.1", "known_error": "In our tests on 28 metals, its plasma frequencies missed the measured ones by 13% in the median and were mostly too high, most of all in the magnets Fe and FeSn, at 1.7 and 2.6 times the measured."}, "notes": ["BoltzTraP2 interpolated the bands from 585 irreducible k-points. The sums over the Fermi surface are at 300 K, without spin–orbit coupling. The plasma frequency is Drude's, unscreened. All electrons are taken to have one mean free path λ, which isn't calculated. Correlations that make electrons heavier are left out.", "These are the figures of the magnetic order that is given, and can change much with that order.", "The remaining notes are on the crystal's structure and ground state.", "r²SCAN can give a metal moments that are too large, or that the real one lacks, and can choose the wrong order."], "values": {"plasma_frequency_eV": 3.74, "rms_fermi_velocity_1e5_m_per_s": 3.53, "resistivity_times_mean_free_path_1e-16_ohm_m2": 13.6, "lowest_plasma_frequency_eV": 3.67, "highest_plasma_frequency_eV": 3.87, "resistivity_times_mean_free_path_along_best_axis_1e-16_ohm_m2": 12.8, "resistivity_times_mean_free_path_along_worst_axis_1e-16_ohm_m2": 14.0, "spin_polarisation_of_current_percent": -27}, "structure": {"cell": {"a": 5.169, "c": 8.135}, "sites": [["Zr", "4f", "1/3", "2/3", 0.0594], ["Cu", "6h", 0.8301, 0.6602, 0.25], ["Al", "2a", 0, 0, 0]], "relaxed_in": "r²SCAN", "starting_structure": "a calculated one from the Alexandria database"}, "ground_state": {"method": "r²SCAN", "program": "dft", "energy_above_hull_meV_per_atom": 27, "magnetic_order": "ferromagnetic"}, "notes_on_the_results": {"notes": ["The plasma frequency is 3.67 eV in the ab plane and 3.87 along c, with a root mean square of 3.74.", "The resistivity times λ is 14.0 × 10⁻¹⁶ Ω m² in the ab plane and 12.8 along c, with a harmonic mean of 13.6.", "The mean plasma frequency is 2.25 eV for the majority spin and 2.98 eV for the minority spin, which add in squares. In these sums the two spins have 0.42 and 0.25 states per eV and atom, with root-mean-square velocities of 2.70 and 4.59 × 10⁵ m/s. With one relaxation time, the current's spin polarisation is 27%, in favour of the minority spin."]}, "run_times": {"this_property": ["r²SCAN single point with band energies, 8 runs (12 atoms, 600 k-points, spin-polarised): from 16 s (bands at 48 k-points) to 48 s (bands at 320 k-points) on 16 vCPUs (AMD EPYC), summing to 4.3 min.", "BoltzTraP2, band interpolation and Boltzmann transport, 4 runs (12 atoms, 15 bands): from 7 s (48 irreducible k-points) to 9 s (585 irreducible k-points) on 4 vCPUs (AMD EPYC), summing to 32 s.", "Together these used 71 vCPU-minutes."]}}